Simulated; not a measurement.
{"fragment": "SiHF2", "formula": "SiHF2", "face": "NiSi(010)", "about": "Part of a network of reactions for the thermal atomic layer deposition of NiSi on itself. The slab was cut from the crystal at rev-vdW-DF2's lattice (a = 5.156, b = 3.364, c = 5.600 Å), and is 6.7 Å thick, with its lowest 40% of atoms held and Ni and Si outermost. In rev-vdW-DF2 its surface energy is 16% above that of the lowest face that was tried, (111), at chemical potentials midway between those of the film's equilibria with its two neighbouring solids. In rev-vdW-DF2's tests of this slab with Cl, CO and an adatom, a finer k-mesh than the energies' moved an energy of adsorption by up to 0.01 eV (0.9%), a wider cell (where the site was the same) by 0.05 eV (3.9%), and more held layers by 0.03 eV (2.3%), where the percentages are of those energies' mean size. Large adsorbates in the wide cell also shift the top atoms sideways, by up to 0.5 Å, which those tests don't cover. ", "method": "Plane-wave PAW DFT. rev-vdW-DF2 made the structures and vibrations, from starts that learned potentials proposed, and r²SCAN+rVV10, optB88-vdW and RPBE are single points on those structures. optB88-vdW is close kin to rev-vdW-DF2, so their agreement shows little, and RPBE has no dispersion, so it binds large fragments too weakly. A star marks what is adsorbed. Each fragment is alone in its cell on a clean face, where a film that grows is crowded and rough. Energies are electronic, with no zero-point energy unless they say so. The slab is Ni40Si40, with its lowest 32 atoms held, in a cell of 1.16 nm² by 22.5 Å, with a dipole correction. Its k-mesh is 2×2 shifted for structures and 3×3 shifted for energies, which are extrapolated from a Gaussian smearing of 0.2 eV. Each energy had a search for lower electronic states. rev-vdW-DF2's also tested for a magnet, and the other methods have spin only where it found one. Free molecules and solids were relaxed in rev-vdW-DF2 too, in cells and meshes of their own, and each method has one cutoff for them and the slab. Atoms count as bonded within 1.22 times the sum of their covalent radii plus 0.1 Å, and hollows of different stacking aren't told apart. Wavenumbers are with the slab held still, so by the reduced mass the stretch of a bond to one of its atoms is too low, by up to about half where that atom is much the lighter.", "search": "The learned potential PET-MAD relaxed 112 starts, which were made by docking it at random sites. It then tried 64 changes to the lowest. Another learned potential relaxed 144 more starts. DFT relaxed 5 of the proposed structures.", "known_errors": ["Against 9 binding energies of H, O and small molecules on Ru, Rh and Ir, derived from measurements, the mean absolute error was 0.33 eV (29% of the mean size) in rev-vdW-DF2, 0.49 (43%) in r²SCAN+rVV10, 0.33 (29%) in optB88-vdW and 0.29 (25%) in RPBE. In rev-vdW-DF2, all of them were too strong. RPBE's error is mostly that of NH₃ and two alkanes, which it binds too weakly or not at all. In rev-vdW-DF2, 7 differences between them of over 0.2 eV (0.61 on average) were 25% off, and 100% had the right sign. So rev-vdW-DF2 missed our pass mark (0.2 eV and 25%, with differences under 50% off and 85% right in sign). Trends between faces are barely tested. No measured case had a halogen, a precursor or a large ligand, or was on Mo or a compound.", "A random 75 early fragments were searched again, about three times as hard and from another seed. In rev-vdW-DF2 that found a state over 0.1 eV lower (3% of a mean formation energy) in 6 of them, by at most 0.8 eV. The larger ones among them had had about 50 to 65 starts on PET-MAD, where later ones have 112."], "first_starts_that_became_something_else_on_PET-MAD": {"SiHF* + F*": 6, "SiF2* + H*": 4}, "formation_energy_eV": {"reaction": "2 HF(g) + SiH4(g) → SiHF2* + 2.5 H2(g)", "rev-vdW-DF2": -3.32, "r²SCAN+rVV10": -3.64, "optB88-vdW": -3.37, "RPBE": -2.56, "range": "1.08 eV, 34% of their mean size (0.32 eV without RPBE)", "signs": "agree"}, "in_rev-vdW-DF2": {"bonded": "Si to 1 Ni and 1 Si; H to 1 Ni", "bonds_to_the_slab_Å": {"Si2–Si(s)": [2.37], "Si2–Ni(s)": [2.43], "H3–Ni(s)": [1.58]}, "own_bonds_Å": {"F1–Si2": 1.61, "Si2–H3": 1.66, "Si2–F4": 1.62}, "bader_charge_e": -0.19, "bader_charges_e": {"F1": -0.86, "Si2": 2.03, "H3": -0.51, "F4": -0.86}, "work_function_eV": {"clean": 5.01, "with_it": 5.35}, "d_band_centre_of_the_bonded_atoms_when_clean_eV": -1.77, "largest_move_of_a_slab_atom_Å": 0.24, "wavenumbers_cm-1": "54 87 125 149 160 304 354 574 788 846 1246 1563", "poses_and_their_eV_above_it_on_the_structures_mesh": [["Si to 1 Ni and 1 Si; H to 1 Ni", 0.0], ["Si to 1 Ni and 1 Si; H to 1 Ni", 0.02], ["Si to 2 Ni; H to 1 Ni", 0.17], ["Si to 1 Si", 0.2]], "structure_Å": "F1 0.00 0.00 2.82; Si2 -0.13 -1.21 1.77; H3 1.49 -1.58 1.72; F4 -0.63 -2.46 2.65; Si(s) -1.74 -0.79 0.08; Ni(s) 1.60 -1.72 0.15"}, "run_times": ["a search for a fragment's poses with the learned potential PET-MAD (84 atoms): 396 s on 16 vCPUs (AMD EPYC).", "relaxations with a learned potential, and not DFT (84 atoms): 19 s on one shared H100.", "rev-vdW-DF2 relaxation of a slab, 6 runs (80 to 84 atoms): 40 to 178 s each on 16 vCPUs (AMD EPYC, Intel Xeon).", "rev-vdW-DF2 single point on a slab, with a search for lower electronic states, 3 runs (80 to 84 atoms): 25 to 383 s each on 16 vCPUs (AMD EPYC, Intel Xeon).", "r²SCAN+rVV10 single point on a slab, with a search for lower electronic states, 2 runs (80 to 84 atoms): 205 to 243 s each on 16 vCPUs (Intel Xeon).", "optB88-vdW single point on a slab, with a search for lower electronic states, 2 runs (80 to 84 atoms): 48 to 132 s each on 16 vCPUs (Intel Xeon).", "RPBE single point on a slab, with a search for lower electronic states, 2 runs (80 to 84 atoms): 28 to 42 s each on 16 vCPUs (AMD EPYC).", "rev-vdW-DF2 force constants of an adsorbate by finite differences in the DFT code (84 atoms): 317 s on 16 vCPUs (Intel Xeon)."]}